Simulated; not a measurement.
{"formula": "Sc2Se2S", "space_group": "C2/m", "property": "point defect", "of": {"defect": "S on Se's site"}, "method": {"name": "HSE06 supercell at one k-point, with the atoms held where r²SCAN left them after a search in PBEsol, and corrected for its size", "program": "VASP 6.6.1, with our DFT code for the band gap and the permittivities, and pydefect 0.10.1 for the correction"}, "notes": ["Charges from +2 to −2 were calculated, in a supercell of 50 atoms whose images lie 10.5 Å apart. There, at one mean-value k-point, away from Γ, VASP relaxed 16 defect structures with PBEsol, and then, with r²SCAN, the best at each charge that the defect held. A relaxation stops, often at its first step in the second functional, once it is predicted to gain under 4 meV more in the first or 8 meV in the second, and that gain is counted. One that runs out of steps may have up to 50 meV left. The size correction (after Kumagai and Oba) uses a static permittivity of 21 to 25 by axis.", "VASP then ran HSE06 on one of the defect's structures and on the perfect cell, with the atoms held. Those are the states that were stable in r²SCAN or might become so, and the hybrid hasn't tested any other charge. The valence-band top is the perfect cell's highest level, moved by r²SCAN's step from its k-point to the true top, and the gap of 1.5 eV is HSE06's by our DFT code.", "An electron that might trap itself beside it wasn't sought. Only the nearest neighbours are listed, so longer bonds may be left out."], "structure": {"cell": {"a": 6.524, "b": 11.458, "c": 6.487, "beta": 107.19}, "sites": [["Sc", "2a", 0, 0, 0], ["Sc", "2d", 0, 0.5, 0.5], ["Sc", "4g", 0, 0.3376, 0], ["Se", "8j", 0.2422, 0.164, 0.252], ["S", "4i", 0.2746, 0, 0.7685]], "relaxed_in": "r²SCAN", "starting_structure": "a calculated one, made by putting other elements into a structure from the Materials Project or the Crystallography Open Database and relaxing it with the learned potential PET-OMat"}, "values": {"host_band_gap_eV": 1.53, "stable_charges": [0], "transition_levels": []}, "ground_state": {"method": "r²SCAN", "program": "our DFT code", "energy_above_hull_meV_per_atom": 8, "magnetic_order": "none"}, "notes_on_the_results": {"notes": ["The defect is neutral at every Fermi level, with no level found in the gap. No positive state was found to be stable in the gap. No negative state was found to be stable in the gap.", "Counting from the valence-band top, the study from r²SCAN's energies, in the same gap, has no level in the gap.", "At a charge of 0, it has 4 Sc at 2.56 to 2.69 Å, where Se had 4 Sc at 2.67 to 2.76 Å.", "The remaining notes are on the crystal's structure and ground state.", "At its size, the gap in r²SCAN is typically 20 to 40% too narrow, by our tests, and can be under half the real one."], "on_the_method": {"known_error": "This sort of defect wasn't checked systematically, but donors' levels deeper than 0.1 eV were 0.3 eV from measured ones on average, and anion vacancies' 0.5 eV."}}, "run_times": {"this_property": ["Our DFT code, r²SCAN single point (10 atoms, 36 k-points): 5 s on 4 vCPUs (AMD EPYC 9R45).", "Our DFT code, HSE06 single point with band energies (10 atoms, 80 k-points, bands at 2 k-points): 2.6 min on 16 vCPUs (Intel Xeon).", "Our DFT code, r²SCAN single point with band energies (10 atoms, 100 k-points, bands at 4 k-points): 13 s on 4 vCPUs (Intel Xeon 6975P-C).", "Our DFT code, r²SCAN DFPT Γ-point phonons, permittivity and Born charges with their ground state (10 atoms, 80 k-points, further k-points of its own for the field's response): 3.5 min on 4 vCPUs (Intel Xeon Gold 6455B).", "pydefect, finite-size charge corrections, 15 runs: 2 to 5 s each on 4 vCPUs (AMD EPYC), summing to 55 s.", "Its runs, timed or not, include those on the perfect crystal, and the semilocal search for the defect's structures."]}}